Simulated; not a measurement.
{"property": "energy of a planar fault", "host": "SiC", "host_structure": "6H", "fault": "single Shockley stacking fault (4,2) on (0 0 0 1)", "series": ["The single Shockley stacking fault (4,2) on (0 0 0 1) in 6H crystals", "Planar faults in 6H-SiC"], "definition": "The energy is the excess over the perfect crystal, for each unit of the fault's area. The fault's numbers are Zhdanov's, counted towards the Si face.", "method": "r²SCAN, with plane waves and PAW, in a periodic cell of 36 atoms with no vacuum, and one fault in its 45 Å. The stacking defines the structure, so none was searched for. The atoms and the cell relaxed along the normal, keeping the threefold symmetry. The plane waves faded out smoothly about a cutoff of 390 eV, with Gaussian smearing of 0.01 eV, and energies are taken to zero width. It was relaxed on 9×9×1 k-points, and its energy is on 15×15×1. The DFT code's search for lower electronic states ran on each final structure, and included magnetic ones. HSE06, PBEsol and LDA repeated it as single points on r²SCAN's structures, at 390, 390 and 390 eV. The structures were scaled by 1.000 for PBEsol and 0.994 for LDA, which brings the pure host to that functional's own volume. HSE06 took the coarser mesh, and its energies add r²SCAN's change from that to the finer one. TASK gave band edges alone. There is no spin–orbit coupling, and no vibration or temperature. Neighbours are listed out to 2.30 Å, or to 1.22 times the nearest one's distance if that is more.", "known_errors": "Against measured intrinsic, I2 and single Shockley faults in 20 semiconductors, the median error was 10% (6 mJ/m²) in r²SCAN, 11% in HSE06, 18% in PBEsol and 29% in LDA. r²SCAN missed by a factor of 1.7 to 4.6 in ZnO, where it was low, and in GaN, InN, BeO, ZnS and ZnSe, where it was high. Other stackings' energies weren't checked. Cells half as long again moved 14 faults' energies by 1.2 mJ/m² (0.5%) on average, and at most by 9 (2.5%).", "fault_energy_mJ_per_m2": {"r2SCAN": 2.3, "HSE06": 2.0, "PBEsol": 3.0, "LDA": 3.0}, "agreement": "A method is within 2 of zero, so the sign is unsure. They span 1, or 39% of their mean size.", "beyond_DFT": {"about": "The random-phase approximation on r²SCAN's orbitals, in the DFT code, for unrelaxed and evenly spaced layers in a cell of 24 atoms, on 11×11×1 k-points, at 570 eV with screening to 300. The estimate adds its difference from r²SCAN there to r²SCAN's relaxed energy. On 19 measured faults such estimates had a median error of 16% (4 mJ/m²), against about 10% for r²SCAN.", "in_that_cell_mJ_per_m2": {"r2SCAN": 2.3, "RPA": 1.6}, "RPA_estimate_mJ_per_m2": 1.5}, "band_edges": {"about": "These are one-electron levels of the repeated cell, with no exciton. Each shift is from the perfect crystal's edge, aligned by the atoms' potentials midway between faults, and a narrowing over the gap means that the bands overlap. r²SCAN looked for the edges at the crystal's valleys and along lines of the plane's zone, and the other functionals took its best k-points, which are in the cell's first two reciprocal vectors. A share is a level's within 10 Å of a fault's middle, where 44% of the atoms lie. A level that the fault binds weakly or repels depends on the faults' spacing, and on the field that their steps of potential leave between them. A shift away from the gap comes from the repetition, and a lone fault has none. Against 12 measured falls of an exciton's energy at stacking faults, HSE06's narrowing had a median error of 23% (0.03 eV). It was within 15% for six of seven faults in 4H-SiC and 78% too large for the (4,1) fault, and 31 to 52% too small in GaN, ZnO and GaAs. Other boundaries' levels weren't checked. Cells half as long again moved five narrowings by 0.02 eV (14%) on average, and more than doubled 3C-SiC's, which is polar.", "HSE06": {"perfect_gap_eV": 2.913, "narrowing_eV": 0.199, "last_filled_level": {"shift_eV": -0.005, "share_near_a_fault": 0.32, "k_in_the_plane": [0.0, 0.0]}, "first_empty_level": {"shift_eV": -0.203, "share_near_a_fault": 0.95, "k_in_the_plane": [0.5, 0.0]}}, "r2SCAN": {"perfect_gap_eV": 2.395, "narrowing_eV": 0.194, "last_filled_level": {"shift_eV": -0.005, "share_near_a_fault": 0.31, "k_in_the_plane": [0.0, 0.0]}, "first_empty_level": {"shift_eV": -0.199, "share_near_a_fault": 0.95, "k_in_the_plane": [0.5, 0.0]}}, "TASK": {"perfect_gap_eV": 2.718, "narrowing_eV": 0.204, "last_filled_level": {"shift_eV": -0.005, "share_near_a_fault": 0.3, "k_in_the_plane": [0.0, 0.0]}, "first_empty_level": {"shift_eV": -0.209, "share_near_a_fault": 0.95, "k_in_the_plane": [0.5, 0.0]}}, "agreement_on_the_narrowing": "The methods agree on the sign. They span 0.01, or 5% of their mean size."}, "rise_in_an_electron's_potential_energy_across_the_fault_towards_the_cation_face_eV": {"r2SCAN": 0.0, "HSE06": 0.0, "PBEsol": 0.0, "LDA": 0.0}, "at_the_fault_r2SCAN": {"energy_for_each_cell_of_the_plane_meV": 1.2, "area_of_that_cell_ang2": 8.21, "on_the_coarser_mesh_mJ_per_m2": 2.3, "expansion_along_the_normal_ang": 0.0, "layers_by_cubic_or_hexagonal_stacking": "hcchcchccchchcchcc", "nearest_inequivalent_atoms": [{"element": "C", "height_ang": -4.09, "stacking": "cubic", "neighbours_ang": "4 Si at 1.886", "bader_charge_e": -2.89}, {"element": "Si", "height_ang": -3.47, "stacking": "cubic", "neighbours_ang": "4 C at 1.886", "bader_charge_e": 2.89}, {"element": "C", "height_ang": -1.58, "stacking": "cubic", "neighbours_ang": "4 Si at 1.886", "bader_charge_e": -2.89}, {"element": "Si", "height_ang": -0.95, "stacking": "cubic", "neighbours_ang": "4 C at 1.886", "bader_charge_e": 2.89}, {"element": "C", "height_ang": 0.94, "stacking": "cubic", "neighbours_ang": "4 Si at 1.886", "bader_charge_e": -2.89}, {"element": "Si", "height_ang": 1.57, "stacking": "hexagonal", "neighbours_ang": "3 C at 1.886, 1 C at 1.894", "bader_charge_e": 2.88}, {"element": "C", "height_ang": 3.46, "stacking": "hexagonal", "neighbours_ang": "3 Si at 1.884, 1 Si at 1.894", "bader_charge_e": -2.89}, {"element": "Si", "height_ang": 4.09, "stacking": "cubic", "neighbours_ang": "4 C at 1.885", "bader_charge_e": 2.9}]}, "perfect_crystal_r2SCAN": {"space_group": "P6_3mc (186)", "unstrained_cell_to_which_the_indices_refer": {"a_ang": 3.079, "b_ang": 3.079, "c_ang": 15.107, "alpha": 90.0, "beta": 90.0, "gamma": 120.0}, "bulk_modulus_at_fixed_shape_and_sites_GPa": 227, "unstrained_gap_eV": 2.4, "atoms": [{"element": "C", "neighbours_ang": "3 Si at 1.884, 1 Si at 1.894", "bader_charge_e": -2.89}, {"element": "Si", "neighbours_ang": "4 C at 1.885", "bader_charge_e": 2.9}, {"element": "C", "neighbours_ang": "4 Si at 1.886", "bader_charge_e": -2.89}, {"element": "Si", "neighbours_ang": "3 C at 1.886, 1 C at 1.894", "bader_charge_e": 2.88}]}, "structure_r2SCAN": {"space_group": "R3m (160)", "cell_ang": [[3.079, 0.0, 0.0], [1.539, 2.666, 0.0], [-1.539, -0.889, 45.321]], "atoms_ang": ["Si 0.000 0.000 0.001", "C 0.000 0.000 1.894", "Si 1.539 0.889 2.520", "C 1.539 0.889 4.408", "Si 3.079 1.777 5.035", "C 3.079 1.777 6.923", "Si 0.000 0.000 7.554", "C 0.000 0.000 9.448", "Si 3.079 1.777 10.073", "C 3.079 1.777 11.961", "Si 1.539 0.889 12.588", "C 1.539 0.889 14.476", "Si 0.000 0.000 15.108", "C 0.000 0.000 17.001", "Si 1.539 0.889 17.626", "C 1.539 0.889 19.515", "Si 3.079 1.777 20.142", "C 3.079 1.777 22.030", "Si 0.000 0.000 22.657", "C 0.000 0.000 24.545", "Si 1.539 0.889 25.176", "C 1.539 0.889 27.070", "Si 0.000 0.000 27.695", "C 0.000 0.000 29.583", "Si 3.079 1.777 30.215", "C 3.079 1.777 32.108", "Si 0.000 0.000 32.733", "C 0.000 0.000 34.622", "Si 1.539 0.889 35.248", "C 1.539 0.889 37.136", "Si 3.079 1.777 37.768", "C 3.079 1.777 39.662", "Si 1.539 0.889 40.287", "C 1.539 0.889 42.175", "Si 0.000 0.000 42.802", "C 0.000 0.000 44.690"]}, "run_times": ["r²SCAN relaxation of the perfect crystal, in the DFT code (12 atoms): 18 s on 8 vCPUs (AMD EPYC).", "r²SCAN relaxation of a fault, with single points of it and of the perfect crystal, in the DFT code (36 atoms): 71 s on 16 vCPUs (AMD EPYC).", "HSE06 single points on r²SCAN's structures, in the DFT code (36 atoms): 537 s on 16 vCPUs (AMD EPYC).", "PBEsol search for the perfect crystal's volume, in the DFT code (12 atoms): 4 s on 8 vCPUs (AMD EPYC).", "PBEsol single points on r²SCAN's structures, in the DFT code (36 atoms): 29 s on 16 vCPUs (AMD EPYC).", "LDA search for the perfect crystal's volume, in the DFT code (12 atoms): 7 s on 8 vCPUs (AMD EPYC).", "LDA single points on r²SCAN's structures, in the DFT code (36 atoms): 28 s on 16 vCPUs (AMD EPYC).", "TASK single points on r²SCAN's structures, in the DFT code (36 atoms): 64 s on 16 vCPUs (AMD EPYC).", "r²SCAN single points with the RPA's energy, on short unrelaxed cells, in the DFT code (24 atoms): 43 s on one H200."]}